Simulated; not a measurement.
{"formula": "CsLiGa2H8", "space_group": "R-3", "property": "Bader charges", "method": {"name": "r²SCAN, with Bader's analysis of the density", "program": "our DFT code", "known_error": "In our tests on over 100 crystals, our DFT code's and VASP's mean charges of an element differed by 0.01 e in the median, and by about 0.3 e at most, in perchlorates, where our DFT code's match a calculation with all the electrons."}, "notes": ["A Bader charge is not an oxidation state: in a salt it's usually smaller, and in an alloy it also counts how the atoms share the space.", "Our own script averages the atoms' charges, and gives any maximum of the density on a bond between two like atoms of a non-metal or metalloid to those atoms.", "The remaining notes are on the crystal's structure and ground state.", "The gap in r²SCAN is typically 20 to 30% too narrow, by our tests."], "values": {"mean_charges_e": {"Cs": 0.85, "Li": 0.91, "Ga": 1.1, "H": -0.49}, "mean_basin_volumes_Å3": {"Cs": 39.0, "Li": 4.0, "Ga": 16.7, "H": 13.2}}, "structure": {"cell": {"a": 5.138, "c": 23.99}, "sites": [["Cs", "3a", 0, 0, 0], ["Li", "3b", 0, 0, 0.5], ["Ga", "6c", 0, 0, 0.2351], ["H", "6c", 0, 0, 0.3017], ["H", "18f", 0.0164, 0.4004, 0.8828]], "relaxed_in": "r²SCAN", "starting_structure": "a calculated one from the Alexandria database"}, "ground_state": {"method": "r²SCAN", "program": "our DFT code", "energy_above_hull_meV_per_atom": 12, "magnetic_order": "none"}, "run_times": {"this_property": ["Our DFT code, r²SCAN single point with Bader charges (12 atoms, 242 k-points): 14 s on 4 vCPUs (Intel Xeon)."]}}